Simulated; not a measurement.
{"formula": "C4H18B2P2", "space_group": "P2_1/c", "property": "relaxed structure and formation energy", "method": {"name": "r²SCAN+rVV10", "program": "dft", "known_error": "On molecular and organic crystals with hydrogen in our tests, none with a Hubbard U, it put 14 formation energies 0.1 eV per atom below their measured enthalpies, and made volumes 5% too small, on average. Its competing phases and elements may have used any of our builds. Put on one zero, their energies agreed within 0.13 meV per atom in nine of ten, but about one magnetic run in fifty ended in another state."}, "notes": ["The hull is built from a list of measured and predicted phases of these elements, in the same method. Most of those were relaxed by a learned potential and then loosely by DFT, which in a few left the potential's cell as it was.", "The formation energy leaves out zero-point energy, which matters with so much hydrogen.", "The cohesive energy is relative to free atoms, and not to free molecules.", "An organic compound can lie far above the hull and still keep, since its bonds change only over high barriers.", "The groups are judged by their atoms' distances, and leave out bonds to metals.", "A label such as C1 counts that element's sites, in the structure's order.", "Our list of phases has no other structure of this formula, so none was compared.", "In a crystal of molecules, the gap in r²SCAN+rVV10 was typically 35 to 45% narrower than by G₀W₀ in our tests."], "values": {"formation_energy_eV_per_atom": -0.191, "energy_above_hull_meV_per_atom": 86, "cohesive_energy_eV_per_atom": 3.75, "band_gap_eV": 5.96, "gap_is_direct": false, "least_direct_gap_eV": 6.07, "density_g_per_cm3": 1.05, "volume_Å3_per_atom": 9.13, "magnetic_order": "none", "covalent_groups_of_non_metals_per_formula_unit": {"C4H18B2P2": 1}, "dimensions_of_bonding": 0, "is_polar": false, "nearest_neighbours_Å": {"C–H": 1.09, "H–B": 1.21, "C–P": 1.8}, "neighbours": {"C1 and C2": "3 H at 1.09 Å and 1 P at 1.80 to 1.81 Å", "H1, H2, H3, H4, H5 and H8": "1 C at 1.09 Å", "H6, H7 and H9": "1 B at 1.21 to 1.22 Å", "B": "3 H (2 at 1.21 and 1 at 1.22 Å) and 1 P at 1.91 Å", "P": "2 C at 1.80 and 1.81 Å, 1 B at 1.91 Å and 1 P at 2.20 Å"}, "lowest_mixture_of_other_formulas": [{"formula": "CH4", "space_group": "I-43m", "share_of_atoms": 0.769, "formation_energy_eV_per_atom": -0.258, "structure_is_from": "the Materials Project"}, {"formula": "BPH2", "space_group": "P3m1", "share_of_atoms": 0.154, "formation_energy_eV_per_atom": -0.264, "structure_is_from": "our own calculations"}, {"formula": "BP", "space_group": "F-43m", "share_of_atoms": 0.077, "formation_energy_eV_per_atom": -0.495, "structure_is_from": "the Materials Project"}], "energy_above_that_mixture_meV_per_atom": 86}, "measured": ["Measured at an unlisted temperature: a = 6.463 Å, b = 7.605 Å, c = 11.867 Å and β = 119.99° (Zeitschrift für Naturforschung B 59, 1, 2004; COD 7223715). The relaxed volume is 6.0% smaller. In the measured cell, the relaxed fractional coordinates put every atom but H within 0.18 Å of its measured place, and every H within 0.38 Å. A measured place of H is often rough, above all where it was found with X-rays, which hardly see H and put it too near the atom that it is bonded to.", "Measured: volume 9.72 Å³/atom (diffraction)."], "structure": {"cell": {"a": 6.254, "b": 7.477, "c": 11.593, "beta": 118.87}, "sites": [["C", "4e", 0.1522, 0.0219, 0.2954], ["C", "4e", 0.2802, 0.2276, 0.5317], ["H", "4e", 0.039, 0.5595, 0.8228], ["H", "4e", 0.0416, 0.1309, 0.232], ["H", "4e", 0.1627, 0.137, 0.5494], ["H", "4e", 0.22, 0.5583, 0.7412], ["H", "4e", 0.1737, 0.1577, 0.9748], ["H", "4e", 0.2308, 0.6756, 0.491], ["H", "4e", 0.3031, 0.677, 0.1525], ["H", "4e", 0.427, 0.2239, 0.1252], ["H", "4e", 0.5221, 0.6156, 0.6657], ["B", "4e", 0.3856, 0.7326, 0.5963], ["P", "4e", 0.407, 0.1177, 0.4398]], "relaxed_in": "r²SCAN+rVV10", "before_relaxation": {"source": "a measured one from the Crystallography Open Database", "space_group": "P2_1/c", "cell": {"a": 6.463, "b": 7.605, "c": 11.867, "beta": 119.99}, "sites": [["C", "4e", 0.1618, 0.0258, 0.296], ["C", "4e", 0.2991, 0.2355, 0.526], ["H", "4e", 0.063, 0.538, 0.8178], ["H", "4e", 0.083, 0.12, 0.2429], ["H", "4e", 0.194, 0.168, 0.5384], ["H", "4e", 0.213, 0.546, 0.7545], ["H", "4e", 0.216, 0.164, 0.9774], ["H", "4e", 0.231, 0.7, 0.5003], ["H", "4e", 0.309, 0.665, 0.1449], ["H", "4e", 0.425, 0.225, 0.1057], ["H", "4e", 0.488, 0.643, 0.6572], ["B", "4e", 0.3718, 0.7481, 0.5951], ["P", "4e", 0.4166, 0.1156, 0.4393]]}}, "notes_on_the_results": {"notes": ["DFT reaches this structure both by itself and after a learned potential has taken the relaxation's first steps. No distortion of lower symmetry was looked for, except any that an order of spins or orbitals brings, so the crystal may be unstable against one.", "Its volume ends 6% smaller than in the measured structure from which it began. The calculation leaves out thermal and zero-point expansion.", "The strongest bonds, judged by their lengths, form separate C₄H₁₈B₂P₂ groups, and the shortest contact between those is H–H at 2.33 Å. Between atoms other than H it is C–B at 3.70 Å.", "The formation energy is relative to graphite, H₂ molecules, α-rhombohedral B and black P (measured enthalpies usually start from red P or else from white P, which lies higher).", "The relaxed crystal is itself among the listed phases, one from the Materials Project, and the Materials Project or the COD lists a sample in its space group.", "No moments survive from a start with parallel spins.", "The band gap is indirect, from a point near k = (0.47, 0.42, −0.02) to a point near k = (0.43, 0, −0.43). The least direct gap lies at a point near k = (0.43, 0, −0.43). Here k is in the reciprocal axes of the conventional cell."]}, "run_times": {"relaxation_and_ground_state": ["The learned potential PET-MAD, first guess at the structure, which DFT may not use (52 atoms): 30 s on 4 vCPUs (AMD EPYC).", "r²SCAN+rVV10 single point, 2 runs (52 atoms, 24 k-points, spin-polarised): 11 s each on 16 vCPUs (AMD EPYC).", "r²SCAN+rVV10 relaxation, 4 runs (52 atoms): from 14 s (12 k-points, 8 steps) to 20 s (24 k-points, 11 steps) on 16 vCPUs (AMD EPYC), summing to 62 s.", "r²SCAN+rVV10 single point with band energies, 3 runs (52 atoms, 24 k-points): from 10 s (bands at 20 k-points) to 27 s (bands at 40 k-points) on 16 vCPUs, summing to 51 s.", "Together these used 38 vCPU-minutes."]}}